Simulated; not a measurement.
{"formula": "Ti4MoC5", "space_group": "R-3m", "property": "optical response and colour of a metal", "method": {"name": "r²SCAN", "program": "dft", "known_error": "In our tests on 21 metals, its reflectance near 633 nm missed the measured one by 4 percentage points in the median, but by 19 to 28 in copper, TiN and AuAl₂, and in an earlier test by 38 in VN."}, "notes": ["The spectrum is that of independent particles, without local fields or spin–orbit coupling. The free electrons' damping isn't calculated, but taken as 0.1 eV. The transitions between bands are smeared by 0.1 eV, and their lifetimes, which would smooth peaks and dips, are left out.", "A reflectance is a flat surface's at normal incidence, and the colour is that of its mirror reflection in daylight. They and ε are means over polarisations. The film is free-standing and has that mean ε, and the sunlight is AM1.5G. The sphere is far smaller than the wavelength, and a value for a range is a mean over photon energy. The dip is the lowest clear local minimum from 390 to 750 nm, and its place is only rough.", "The lowest plasmon is taken as the first energy at which ε₁ rises through zero with an ε₂ under 2, or under 5 if that zero is sharp. The strongest peak of energy loss can lie far higher. Over 8 eV ε₁ often grazes zero, so the plasmon can be many eV wide, and another zero could have counted. Its energy hasn't been tested against measurement."], "structure": {"cell": {"a": 3.056, "c": 37.658}, "sites": [["Ti", "6c", 0, 0, 0.1997], ["Ti", "6c", 0, 0, 0.4005], ["Mo", "3a", 0, 0, 0], ["C", "3b", 0, 0, 0.5], ["C", "6c", 0, 0, 0.0999], ["C", "6c", 0, 0, 0.2998]], "relaxed_in": "r²SCAN", "starting_structure": "a calculated one, made by putting other elements into a structure from the Materials Project or the Crystallography Open Database and relaxing it with the learned potential PET-OMat"}, "values": {"unscreened_plasma_energy_of_free_electrons_eV": 3.73, "least_unscreened_plasma_energy_over_polarisations_eV": 3.41, "polarisation_of_plasmon_and_onset": "across c", "lowest_plasmon_eV": 12.25, "interband_onset_eV": null, "reflectance_percent": {"450 nm": 47, "550 nm": 44, "633 nm": 42, "650 nm": 42}, "permittivity_at_633_nm": {"ε1": 8.6, "ε2": 14}, "dip_in_reflectance": {"wavelength_nm": 670, "reflectance_percent": 41}, "interband_ε2": {"0.5 eV": 30, "0.75 eV": 60, "1 eV": 39, "1.25 eV": 24, "1.5 eV": 16, "2 eV": 14, "3 eV": 23, "5 eV": 12}, "colour_CIELAB": {"L*": 72, "a*": 1, "b*": -3, "C*": 3}, "sunlight_absorbed_by_an_opaque_piece_percent": 48, "daylight_through_a_10_nm_film_percent": 28, "width_of_hyperbolic_range_eV": 0.0, "absorption_of_a_small_sphere_in_water_um2_per_um3": {"400 to 700 nm": 10, "700 to 1350 nm": 6.7}, "mean_interband_ε2_from_800_to_2500_nm": 37}, "ground_state": {"method": "r²SCAN", "program": "dft", "energy_above_hull_meV_per_atom": 48, "magnetic_order": "none"}, "notes_on_the_results": {"notes": ["The free electrons' plasma energy is 3.73 eV (3.9 across c and 3.4 along c). The plasmon is given for light polarised across c, where the crystal conducts best. That polarisation's ε₁ first rises through zero at 0.49 eV, but with an ε₂ of 37 that is too damped to count as a plasmon. The lowest zero that is sharp, or has little loss, is the plasmon at 12.25 eV.", "Up to 8 eV, the mean ε₂ of the transitions between bands has local peaks of 65 at 0.8 eV and 23 at 3.0 eV. For light polarised across c, the ε₂ of the transitions between bands is already over 1 at 0.3 eV, the lowest energy that is looked at, so no onset is given. A clear window, in which it stays under 1 just above the plasmon, is looked for only where the plasmon lies under 5 eV.", "At 633 nm, depending on the polarisation, it reflects 44% across c and 39% along c, a contrast of 5 points.", "Between 0.5 and 5 eV, a small sphere of it in water absorbs with its most prominent peak at 1.72 eV, where its cross-section for each volume is 10 μm² per μm³ and ε is 2.0 + 15i for the polarisation that absorbs most. By 5 eV that cross-section has risen further, to 39. The sphere's plasmon needs ε₁ near −3.5 and a small ε₂.", "From 5.25 eV to 5.44 eV, ε₁ is negative for one polarisation and positive for another, and that is the widest of several such stretches. But to count as hyperbolic it has to be larger in size than ε₂ in both, and no such range is 0.05 eV wide. Within that stretch it comes nearest at 5.38 eV, where ε is −0.38 + 12i across c and 0.45 + 13i along c."]}, "run_times": {"this_property": ["r²SCAN single point with independent-particle optics (10 atoms, 675 k-points, 60 empty bands): 9.2 min on 4 vCPUs (AMD EPYC)."]}}